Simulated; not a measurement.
{"formula": "NdFeO3", "space_group": "Pnma", "property": "relaxed structure and ground state", "method": {"name": "r²SCAN+D3", "program": "our DFT code", "in_general": "The crystal is relaxed with density functional theory in our DFT code, a plane-wave PAW code, using r²SCAN+D3, with spin. That is r²SCAN, a meta-GGA functional, with the D3(BJ) correction for dispersion forces. DFT starts from a learned potential's guess (PET-MAD or PET-OMat) where that lies near the starting structure, and from the starting structure too where the guess goes far. A few collinear magnetic orders are tried wherever a moment survives, and the relaxation keeps the starting symmetry unless such an order lowers it. All this is at 0 K, for perfectly ordered crystals, without zero-point energy, spin–orbit coupling or a Hubbard U. D3 adds an attraction between pairs of atoms, whose strength goes by their elements and their numbers of neighbours. It is used with Becke–Johnson damping and without its three-body term. D4 has one, but its pair terms differ too, since they depend on charges and have other fitted numbers. In the binding between layers, chains or molecules, that difference outweighed the triples in about half of 38 crystals that we compared. For some elements the pairs' strength can change abruptly with the number of neighbours, which put steps of up to 75 meV per atom in the energies of their measured crystals as we scaled the cells. Such steps turned up with Cr, Mn, Fe, Co, Ni, Ge, Mo, Tc, Ru, Pd, In, Sn, W, Re, Tl and Pb, though seldom with some of them.", "caveats": ["Holding 4f in the core leaves false steps in formation energy. Beyond La's own error against measurement, our sesquioxides in plain r²SCAN are bound too weakly by 0.4 eV for each Pr, 0.25 for Nd and 0.1 for Sm, and too strongly by up to 0.1 for Tb to Er and 0.2 for Tm.", "The steps are smaller in alloys. The energy above competing phases mostly cancels these steps. A frozen 4f shell overstates the lanthanides' contraction. In our r²SCAN tests against measured cells, insulators' volumes were typically 2% too large with Pr or Nd and 1 to 2% too small with Dy to Tm, against 0.5% too large with Y, La or Lu.", "Our PAW files hold the 4f electrons of Nd in the core, as those of a trivalent ion, so its 4f moments and levels are left out unless a method treats that shell by name."]}, "notes": ["Nd is calculated as trivalent, with its 4f electrons held in the core, so their moment and levels are left out. Its PAW file is pslibrary's, regenerated by Quantum ESPRESSO 7.5's atomic code with an added f projector that was set by agreement with VASP.", "Holding 4f in the core leaves false steps in formation energy. Beyond La's own error against measurement, our sesquioxides in plain r²SCAN are bound too weakly by 0.4 eV for each Pr, 0.25 for Nd and 0.1 for Sm, and too strongly by up to 0.1 for Tb to Er and 0.2 for Tm. Gd's and Lu's, with 4f in the valence, are 0.15 and 0.2 too weak on that scale. The steps are smaller in alloys. The energy above competing phases mostly cancels these steps. A frozen 4f shell overstates the lanthanides' contraction. In our r²SCAN tests against measured cells, insulators' volumes were typically 2% too large with Pr or Nd and 1 to 2% too small with Dy to Tm, against 0.5% too large with Y, La or Lu.", "The dispersion term of r²SCAN+D3 can change abruptly with an atom's number of neighbours. As we scaled measured crystals' cells, this put steps of up to 43 meV per atom in the energies of some with Fe. We didn't check this crystal or its elements' references for such a step. One could make its cell and energy wrong."], "values": {"volume_Å3_per_atom": 11.77, "density_g_per_cm3": 7.0, "formation_energy_eV_per_atom": -2.783, "band_gap_eV": 1.68, "least_direct_gap_eV": 1.68, "magnetic_order_without_4f_moments": "antiferromagnetic", "net_spin_moment_without_4f_moments_μB_per_formula_unit": 0.0, "largest_atomic_spin_moment_without_4f_moments_μB": 3.79}, "structure": {"cell": {"a": 5.597, "b": 7.744, "c": 5.433}, "sites": [["Nd", "4c", 0.0528, 0.25, 0.4875], ["Fe", "4a", 0, 0, 0], ["O", "4c", 0.4774, 0.25, 0.5861], ["O", "8d", 0.2064, 0.5457, 0.7065]], "relaxed_in": "r²SCAN+D3", "starting_structure": "a measured one from the Crystallography Open Database", "before_relaxation": {"space_group": "Pnma", "cell": {"a": 5.589, "b": 7.762, "c": 5.449}, "sites": [["Nd", "4c", 0.0491, 0.25, 0.4891], ["Fe", "4a", 0, 0, 0], ["O", "4c", 0.476, 0.25, 0.5866], ["O", "8d", 0.2051, 0.5459, 0.7045]]}}, "measured": ["Measured at 293 K: a = 5.589 Å, b = 7.762 Å and c = 5.449 Å (Streltsov and Ishizawa, Acta Crystallographica B, 1999; COD 2003124). The relaxed volume is 0.4% smaller. In the measured cell, the relaxed fractional coordinates put every atom within 0.03 Å of its measured place."], "notes_on_the_results": {"notes": ["Relaxed NdFeO₃: space group Pnma, 20 atoms in the primitive cell, 11.77 Å³ per atom, 7.00 g/cm³", "Neighbours: Nd has 8 O at 2.35 to 2.72 Å [1 more O at 3.14 Å]. Fe has 6 O (4 at 2.00 and 2 at 2.02 Å) [FeO₆ octahedron]. O1 has 2 Fe at 2.00 Å (152° apart) and 2 Nd at 2.35 and 2.44 Å. O2 has 2 Fe at 2.00 and 2.02 Å (152° apart) and 3 Nd (1 at 2.39, 1 at 2.58 and 1 at 2.72 Å). The shortest Nd–Fe distance is 3.16 Å, Nd–Nd 3.81 Å and Fe–Fe 3.87 Å.", "Formation energy: −2.783 eV per atom, from double hcp Nd (space group P6_3/mmc), ferromagnetic bcc Fe (space group Im-3m) and O₂ molecules.", "Magnetism: antiferromagnetic, with no net moment. Spins are opposed in all of the Fe–Fe pairs at 3.87 Å and in all at 3.90 Å. The spins form alternating (110) layers, 2.3 Å apart. The pairs that O bridges at over 140° are Fe–O–Fe at 3.87 Å (152°) and 3.90 Å (152°), all opposed. The moments within atomic spheres, whose radii are about 0.4 of each atom's shortest bond and so grow with it, are Fe ±3.79 μB. Nd's 4f moment is left out, since its 4f electrons are held in the core.", "This is the lowest state found from 18 collinear starts. On the structure relaxed from parallel spins, rougher runs with fewer k-points give the states these energies in meV per Fe, by the share of Fe–Fe pairs that are opposed: this order (all at 3.89 Å, all at 3.92 Å and none at 5.45 Å), −295; half at 3.89 Å, all at 3.92 Å and none at 5.45 Å, −255; all at 3.89 Å, half at 3.92 Å and none at 5.45 Å, −213; all at 3.89 Å, half at 3.92 Å and all at 5.45 Å, −211; parallel, 0. With each relaxed and with the full k-points, this state lies 305 meV per Fe below parallel spins. The list leaves out further states, from −210 up. In the list, the state at 0 is a metal.", "Band gap (r²SCAN+D3): 1.68 eV, direct, at the zone-boundary point k = (0, 0.5, 0.5). Here k is in the reciprocal axes of the conventional cell."]}, "run_times": {"this_calculation": ["The learned potential PET-OMat, first guess at the structure, which DFT may not use (20 atoms): 13 s on 4 vCPUs (AMD EPYC).", "Our DFT code, r²SCAN+D3 single point, 7 runs (20 atoms): from 13 s (90 k-points, light settings) to 36 s (96 k-points, spin-polarised, light settings) on 4 vCPUs (AMD EPYC), summing to 2.8 min.", "Our DFT code, r²SCAN+D3 single point, 18 runs (spin-polarised): from 12 s (20 atoms, 90 k-points, light settings) to 60 s (40 atoms, 48 k-points, light settings) on 16 vCPUs, summing to 9.2 min.", "Our DFT code, r²SCAN+D3 relaxation, 2 runs (20 atoms, spin-polarised): 11 s (36 k-points, 5 steps) and 76 s (180 k-points, 6 steps) on 16 vCPUs (Intel Xeon).", "Our DFT code, r²SCAN+D3 single point with band energies, 2 runs (20 atoms, 180 k-points, spin-polarised): 21 s (bands at 39 k-points) and 45 s (bands at 92 k-points) on 16 vCPUs.", "s-dftd3, D3 dispersion energies at several volumes (20 atoms): 1 s on 4 vCPUs (Intel Xeon).", "Together these used 3.3 vCPU-hours."]}}